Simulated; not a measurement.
{"formula": "Ba3P4", "space_group": "Fdd2", "property": "surface energy and band edges", "of": {"face": "(1 0 0)", "termination": "P, with P at 0.29 Å and Ba at 1.36 Å beneath it as cut"}, "method": {"name": "r²SCAN+rVV10 on a slab, with HSE06 for the band edges that are marked so", "program": "dft", "known_error": "In our tests on ten faces, ionisation energies were on average 0.4 eV off in HSE06 and 0.8 in r²SCAN, and up to 1.1 and 1.7 too low (MgO), and seven faces' affinities 0.3 and 0.4 eV off on average, and up to 0.9 and 1.2; the surface energy is untested."}, "notes": ["The band edges are the crystal's own, and leave out the face's states in the gap.", "The cut breaks 14.2 Ba–P (3.15 to 3.38 Å) and 3.6 P–P (2.23 Å) bonds per nm², for the two new faces together.", "The slab is bare and stoichiometric. A learned potential (PET-OMat) chose its cut and starting positions, from which r²SCAN+rVV10 relaxed it, with its middle held. A reconstruction may have been missed."], "caution": "Some of these results are doubtful; see the notes after them.", "values": {"surface_energy_J_per_m2": 0.58, "ionisation_energy_eV": 2.95, "electron_affinity_eV": 2.3, "ionisation_energy_hse06_eV": 3.15, "electron_affinity_hse06_eV": 2.06, "gap_at_face_eV": 0.42, "filled_surface_states_above_valence_top_eV": 0.23, "tensile_surface_stress_averaged_over_directions_N_per_m": -0.6, "outer_atoms_move_out_from_slab_middle_A": {"P": -2.27}}, "structure": {"cell": {"a": 14.838, "b": 18.179, "c": 6.19}, "sites": [["Ba", "8a", 0, 0, 0], ["Ba", "16b", 0.0055, 0.1692, 0.4922], ["P", "16b", 0.0778, 0.4968, 0.0068], ["P", "16b", 0.097, 0.1729, 0.98]], "relaxed_in": "r²SCAN+rVV10", "starting_structure": "a measured one from the Crystallography Open Database", "slab": {"atoms": 42, "thickness_A": 22.3, "surface_cell": {"a": 6.19, "b": 9.6, "gamma": 108.8}}}, "ground_state": {"method": "r²SCAN+rVV10", "program": "dft", "energy_above_hull_meV_per_atom": 0, "magnetic_order": "none"}, "notes_on_the_results": {"notes": ["Relaxing forms new P–P bonds of 2.18 Å in place of severed ones.", "It moves P atoms by up to 2.4 Å, so the values are of a face that has rearranged, and may no longer end as it was cut.", "The remaining notes are on the crystal's structure and ground state.", "At its size, the gap in r²SCAN+rVV10 is typically 20 to 40% too narrow, by our tests, and can be under half the real one."]}, "run_times": {"this_property": ["The learned potential PET-OMat, first guess at the structure, which DFT may not use (14 atoms): 8 s on 4 vCPUs (Intel Xeon).", "The learned potential PET-OMat, screening and relaxations of candidate slabs, 4 runs (at most 128 atoms): from 26 s (1 face) to 3.7 min (16 faces) on 16 vCPUs, summing to 7.2 min.", "r²SCAN+rVV10 relaxation in a fixed cell, 6 runs (cell with vacuum): from 35 s (28 atoms, 12 k-points, 6 steps) to 52 s (28 atoms, 8 k-points, 5 steps) on 16 vCPUs, summing to 4.2 min.", "r²SCAN+rVV10 single point, 10 runs: from 18 s (28 atoms, 6 k-points, cell with vacuum) to 1.7 min (84 atoms, 21 k-points, cell with vacuum) on 16 vCPUs (AMD EPYC), summing to 7.1 min.", "r²SCAN+rVV10 single point, 6 runs: from 25 s (14 atoms, 75 k-points) to 52 s (14 atoms, 90 k-points) on 4 vCPUs (AMD EPYC), summing to 3.5 min.", "r²SCAN+rVV10 single point with band energies, 3 runs (42 atoms, cell with vacuum): from 59 s (15 k-points, bands at 14 k-points) to 76 s (15 k-points, bands at 17 k-points) on 16 vCPUs (AMD EPYC), summing to 3.5 min.", "r²SCAN+rVV10 single point with band energies, 2 runs (14 atoms, bands at 1 k-point): 15 s (45 k-points) and 19 s (75 k-points) on 4 vCPUs (AMD EPYC).", "HSE06 single point with band energies (14 atoms, 45 k-points, bands at 3 k-points): 47 s on 16 vCPUs (AMD EPYC).", "HSE06 single point, 3 runs (28 atoms, 6 k-points, cell with vacuum): 3.3 to 13 min each on 16 vCPUs (AMD EPYC), summing to 20 min.", "Together these used 12 vCPU-hours.", "These runs were for 4 cuts of its faces together."]}}